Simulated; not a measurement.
{"formula": "WOF4", "space_group": "I4", "property": "lattice thermal conductivity", "of": {"temperature_K": 600}, "method": {"name": "the phonons' Boltzmann equation by relaxation times, with three-phonon and isotope scattering, and wave-like tunnelling between branches, on forces from r²SCAN+rVV10", "program": "The DFT code and phono3py 4.13, with our own scripts for the force constants", "known_error": "In our tests near 300 K, some in PBEsol, crystals that were too anharmonic for this method or had imaginary modes came out at 0.3 to 4 times the measured value."}, "notes": ["The crystal is taken as perfectly ordered, and any mixing of its elements on one kind of site, as in a solid solution, would usually lower the conductivity, and greatly if their masses differ widely.", "Wavevectors q are in the reciprocal axes of the conventional cell.", "The values leave out spin–orbit coupling.", "The remaining notes are on the crystal's structure and ground state.", "In a wide-gap oxide of Ti, V, Nb, Ta, Mo or W, the gap in r²SCAN+rVV10 is typically 0 to 15% below the measured edge of absorption, by our tests.", "With spin–orbit coupling a gap in r²SCAN+rVV10 is usually too narrow, so it needn't be nearer the real one than the gap without."], "caution": "Some of these results are doubtful; see the notes after them.", "structure": {"cell": {"a": 6.317, "c": 3.955}, "sites": [["W", "2a", 0, 0, 0], ["O", "2a", 0, 0, 0.4346], ["F", "8c", 0.0857, 0.2746, 0.9186]], "relaxed_in": "r²SCAN+rVV10", "starting_structure": "a calculated one from the Materials Project"}, "values": {"conductivity_W_per_m_K": null}, "ground_state": {"method": "r²SCAN+rVV10", "program": "dft", "energy_above_hull_meV_per_atom": 0, "magnetic_order": "none"}, "notes_on_the_results": {"notes": ["The conductivity isn't settled, since the fitted force constants give imaginary phonons, among them a long sound wave of 6i cm⁻¹ at q = (1/12, 1/12, 0) (in the Brillouin zone of I4), with 67% of its kinetic energy on W and 27% on F, which may be the fit's error or a real instability.", "With the imaginary modes simply left out, phono3py gives 2.6 W/(m K) at 600 K, as a mean over directions, with principal values from 0.90 to 5.9. That is by relaxation times and tunnelling, and without four-phonon scattering. It may be far off, and counts as no value. In our test in DFT, five real crystals with modes of up to 110i cm⁻¹ came out at 0.3 to 1.9 times their measured conductivities.", "A separate calculation of its harmonic spectrum, by frozen waves, found no imaginary mode at its own wavevectors."]}, "run_times": {"this_property": ["Drawing of randomly displaced supercells: 2 s on 4 vCPUs (AMD EPYC).", "r²SCAN+rVV10 single point, 248 runs: from 5 s (18 atoms, 2×2×2 k-mesh) to 20 s (30 atoms, 16 k-points) on 4 vCPUs (AMD EPYC), summing to 42 min.", "r²SCAN DFPT permittivity and Born charges with their ground state (6 atoms, 108 k-points, further k-points of its own for the field's response): 20 s on 4 vCPUs (AMD EPYC).", "phono3py, harmonic phonons, after a fit of force constants to given forces (6 atoms, 2,106 q-points): 37 s on 16 vCPUs (AMD EPYC).", "phono3py, phonon Boltzmann transport by relaxation times with three-phonon scattering, after a fit of force constants to given forces (6 atoms, 2,106 q-points): 3.7 min on 16 vCPUs (AMD EPYC).", "Together these used 4.0 vCPU-hours."]}}